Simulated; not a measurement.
{"material": "amorphous Mg₀.₆Hf₀.₄O₀.₈₅N₀.₃₇ on SiGe", "family": "amorphous insulators on silicon, germanium and other cubic channels", "design": {"channel": "SiGe", "host": "Mg", "guest": "Hf", "share": 0.4, "nitrogen": 0.3}, "what": "one periodic stack of amorphous Mg₀.₆Hf₀.₄O₀.₈₅N₀.₃₇ and SiGe(001), with two interfaces", "formula": "Hf26Mg39Ge44N28O65Si44", "method": "A stack is periodic, with two abrupt interfaces on SiGe(001), and has no native oxide, interlayer, hydrogen or fixed charge. The insulator has just enough extra anions to take the electrons of the faces' cut bonds. The channel is an unstrained, ordered cell of eight atoms, and not a random alloy. The insulator was melted and quenched between the faces by the learned potential PET-MAD, with every mass set to 25 u, under restraints that keep the channel whole, its back bonds free of anions, the anions apart and the film unpolarised. Then r²SCAN relaxed it for up to about eight steps at one k-point, with the channel's inner planes held, and lined up the two sides by the potentials at their atoms. The insulator's edges are medians over 6 cells of the glass alone, which PET-MAD quenched and r²SCAN relaxed. They are from PBE0 with 1/ε∞ of exact exchange, in one snapshot of PET-MAD's zero-point and 300 K vibrations. The channel's edges are HSE06's at r²SCAN's lattice, with the valence edge raised as spin–orbit coupling raises r²SCAN's. The code is our DFT code, but for the channel's lattice and spin–orbit shift and the glass's ε∞, which are VASP's.", "check_against_measurements": {"summary": "This method failed its check, against internal photoemission from one group on 12 channels and photoemission from seven groups on silicon. Between channels, a change in the insulator's conduction edge over the channel's valence edge was 0.68 eV off (root mean square), where 0.5 was allowed and predicting no change gives 0.70. A change of insulator was 0.69 eV off for electrons, against 0.64, and 0.87 for holes, against 0.92. Without silica, both were about twice as far off as predicting no change. Against internal photoemission, the conduction edges of insulators other than silica lay 0.5 eV too low on silicon, on average, and 0.5 eV too high on germanium. Barriers for holes were 0.7 eV too high on average, and Al₂O₃'s and HfO₂'s on silicon 0.9 to 2.3 eV too high. Nine of the alloy channels weren't compared, SiGe among them. The channel's gap, which the barrier for electrons subtracts, is unchecked, as are the density, the permittivity and the bonds.", "properties": {}}, "caveats": ["The potential feels no long-range field, and it sets where the ions near the interface end up, and so the interface's dipole. Melting eight pairs again in r²SCAN moved their mean barriers by up to 0.7 eV, and the standard errors leave that out.", "A stack has a gap if r²SCAN gives it over 0.3 eV at its one k-point. The others are averaged in, and the mean is unsound if they are the majority.", "By our own rule, a cell is partly crystallised if its cations' strongest Bragg peak is over half a perfect crystal's. Glassy ones have 0.15 to 0.4 of it, and some lie between.", "The hybrid's gaps of these glasses can miss those of real films by about 2 eV either way. Silica's is 9.9 eV against a measured 8.9 (Afanas'ev and Stesmans, 2000)."], "this_stack": {"electron_barrier_ev": 1.134, "hole_barrier_ev": 2.306, "r2scan_gap_at_one_k_point_ev": 0.626}, "mean_of_all_stacks": {"electron_barrier_ev": 1.57, "hole_barrier_ev": 1.868, "percent_with_a_gap": 70.0}, "partly_crystallised": false, "strongest_bragg_peak_of_the_cations": 0.218, "mean_atom_of_the_channel_faces": {"bonds_to_insulator_anions": 2.062, "bonds_to_insulator_cations": 0.312, "bonds_along_the_face": 0.0, "share_with_under_four_bonds": 0.125}, "largest_force_left_ev_angstrom": 0.104, "quench_ps": 13.8, "structure_from_learned_potential": {"lattice_angstrom": [[11.106, 0.0, 0.0], [0.0, 11.106, 0.0], [0.0, 0.0, 32.111]], "sites_fractional": [["Si", 0.0233, 0.0041, 0.4334], ["Ge", 0.2318, 0.2185, 0.4318], ["Si", 0.044, 0.5107, 0.4515], ["Ge", 0.2312, 0.7244, 0.4228], ["Si", 0.5214, 0.0123, 0.4418], ["Ge", 0.7231, 0.2402, 0.4366], ["Si", 0.5158, 0.5217, 0.4244], ["Ge", 0.7364, 0.7154, 0.4379], ["Si", 0.1188, 0.3757, 0.393], ["Ge", 0.382, 0.1074, 0.3918], ["Si", 0.113, 0.8703, 0.385], ["Ge", 0.3816, 0.6261, 0.3821], ["Si", 0.6184, 0.3718, 0.387], ["Ge", 0.8746, 0.1184, 0.3947], ["Si", 0.6234, 0.8715, 0.3969], ["Ge", 0.8941, 0.6062, 0.3944], ["Si", 0.9993, 0.2492, 0.349], ["Ge", 0.2471, 0.9959, 0.3458], ["Si", 0.993, 0.7429, 0.3455], ["Ge", 0.2432, 0.4933, 0.3458], ["Si", 0.4972, 0.2428, 0.3467], ["Ge", 0.7445, 0.9973, 0.3494], ["Si", 0.5083, 0.7584, 0.346], ["Ge", 0.7507, 0.5003, 0.3472], ["Si", 0.1223, 0.125, 0.3026], ["Ge", 0.3778, 0.375, 0.3026], ["Si", 0.1223, 0.625, 0.3026], ["Ge", 0.3778, 0.875, 0.3026], ["Si", 0.6223, 0.125, 0.3026], ["Ge", 0.8778, 0.375, 0.3026], ["Si", 0.6223, 0.625, 0.3026], ["Ge", 0.8778, 0.875, 0.3026], ["Si", 0.0027, 0.0, 0.2594], ["Ge", 0.2472, 0.25, 0.2594], ["Si", 0.0027, 0.5, 0.2594], ["Ge", 0.2472, 0.75, 0.2594], ["Si", 0.5027, 0.0, 0.2594], ["Ge", 0.7472, 0.25, 0.2594], ["Si", 0.5027, 0.5, 0.2594], ["Ge", 0.7472, 0.75, 0.2594], ["Si", 0.1223, 0.375, 0.2162], ["Ge", 0.3778, 0.125, 0.2162], ["Si", 0.1223, 0.875, 0.2162], ["Ge", 0.3778, 0.625, 0.2162], ["Si", 0.6223, 0.375, 0.2162], ["Ge", 0.8778, 0.125, 0.2162], ["Si", 0.6223, 0.875, 0.2162], ["Ge", 0.8778, 0.625, 0.2162], ["Si", 0.0027, 0.25, 0.1729], ["Ge", 0.2472, 0.0, 0.1729], ["Si", 0.0027, 0.75, 0.1729], ["Ge", 0.2472, 0.5, 0.1729], ["Si", 0.5027, 0.25, 0.1729], ["Ge", 0.7472, 0.0, 0.1729], ["Si", 0.5027, 0.75, 0.1729], ["Ge", 0.7472, 0.5, 0.1729], ["Si", 0.1223, 0.125, 0.1297], ["Ge", 0.3778, 0.375, 0.1297], ["Si", 0.1223, 0.625, 0.1297], ["Ge", 0.3778, 0.875, 0.1297], ["Si", 0.6223, 0.125, 0.1297], ["Ge", 0.8778, 0.375, 0.1297], ["Si", 0.6223, 0.625, 0.1297], ["Ge", 0.8778, 0.875, 0.1297], ["Si", 0.9968, 0.0109, 0.0861], ["Ge", 0.2419, 0.2546, 0.0884], ["Si", 0.9999, 0.5068, 0.087], ["Ge", 0.2419, 0.7585, 0.0844], ["Si", 0.4979, 0.0031, 0.0864], ["Ge", 0.7468, 0.2547, 0.0834], ["Si", 0.5125, 0.4958, 0.086], ["Ge", 0.7439, 0.7502, 0.0839], ["Si", 0.109, 0.3717, 0.0461], ["Ge", 0.3729, 0.1332, 0.0455], ["Si", 0.118, 0.9029, 0.0409], ["Ge", 0.3907, 0.6311, 0.048], ["Si", 0.6332, 0.3822, 0.0359], ["Ge", 0.8918, 0.1508, 0.0385], ["Si", 0.6079, 0.8772, 0.0415], ["Ge", 0.8864, 0.6348, 0.0402], ["Si", 0.98, 0.254, 0.975], ["Ge", 0.2137, 0.0684, 0.9957], ["Si", 0.9825, 0.7938, 0.9989], ["Ge", 0.2613, 0.4917, 0.0121], ["Si", 0.4807, 0.266, 0.0021], ["Ge", 0.7681, 0.9867, 0.0099], ["Si", 0.4977, 0.7408, 0.9966], ["Ge", 0.8056, 0.4887, 0.9877], ["O", 0.6855, 0.0403, 0.5584], ["N", 0.71, 0.0637, 0.6491], ["Hf", 0.1087, 0.2282, 0.5086], ["O", 0.3709, 0.3648, 0.989], ["O", 0.8074, 0.5678, 0.9345], ["Hf", 0.0399, 0.5618, 0.9432], ["Mg", 0.3817, 0.8382, 0.8569], ["Hf", 0.4681, 0.6716, 0.7444], ["Mg", 0.4476, 0.377, 0.7977], ["O", 0.9244, 0.1708, 0.9372], ["Mg", 0.244, 0.6758, 0.67], ["Mg", 0.092, 0.7643, 0.8762], ["Hf", 0.5381, 0.1929, 0.7368], ["Hf", 0.2362, 0.8811, 0.5146], ["Hf", 0.7375, 0.6786, 0.5618], ["O", 0.0452, 0.391, 0.4847], ["O", 0.3573, 0.2535, 0.8978], ["Mg", 0.0841, 0.4775, 0.8454], ["O", 0.2584, 0.7562, 0.8908], ["Mg", 0.5563, 0.9476, 0.6759], ["Hf", 0.2317, 0.442, 0.7507], ["O", 0.9785, 0.0579, 0.6135], ["Mg", 0.3467, 0.4162, 0.5076], ["O", 0.7438, 0.991, 0.9057], ["Mg", 0.0562, 0.9368, 0.5786], ["N", 0.5876, 0.2622, 0.7966], ["Mg", 0.2817, 0.1377, 0.576], ["Hf", 0.465, 0.4442, 0.6836], ["N", 0.6689, 0.285, 0.602], ["O", 0.8026, 0.7575, 0.8707], ["Hf", 0.0504, 0.6829, 0.5906], ["O", 0.6569, 0.9607, 0.8192], ["O", 0.2749, 0.3235, 0.8029], ["Mg", 0.0829, 0.0861, 0.9183], ["Mg", 0.2091, 0.7121, 0.7906], ["O", 0.5133, 0.1995, 0.9583], ["Mg", 0.9012, 0.4391, 0.5214], ["Mg", 0.4016, 0.6643, 0.5782], ["Mg", 0.0208, 0.4556, 0.6719], ["O", 0.8956, 0.6917, 0.7751], ["N", 0.0642, 0.3978, 0.7326], ["Mg", 0.3245, 0.8926, 0.6179], ["O", 0.5973, 0.1385, 0.4555], ["Mg", 0.7733, 0.0748, 0.7946], ["O", 0.8959, 0.1676, 0.6989], ["N", 0.5746, 0.5858, 0.7027], ["Mg", 0.0932, 0.9643, 0.6659], ["Mg", 0.8538, 0.5816, 0.8674], ["Hf", 0.2962, 0.1825, 0.6711], ["N", 0.8627, 0.88, 0.9815], ["Mg", 0.2247, 0.252, 0.855], ["O", 0.4539, 0.4728, 0.4658], ["Hf", 0.9498, 0.7647, 0.5052], ["N", 0.1335, 0.2193, 0.9717], ["Mg", 0.5633, 0.9146, 0.7682], ["O", 0.3572, 0.8032, 0.7943], ["O", 0.8288, 0.1943, 0.8338], ["N", 0.9162, 0.967, 0.7819], ["O", 0.9273, 0.2598, 0.5495], ["O", 0.8809, 0.5555, 0.7015], ["O", 0.0909, 0.817, 0.8176], ["O", 0.4993, 0.9558, 0.6163], ["O", 0.6859, 0.5278, 0.8538], ["Hf", 0.255, 0.401, 0.6072], ["O", 0.6714, 0.814, 0.6751], ["N", 0.8994, 0.8073, 0.5696], ["N", 0.9496, 0.4062, 0.9725], ["O", 0.1398, 0.5627, 0.6329], ["O", 0.7648, 0.7469, 0.4953], ["O", 0.3262, 0.5088, 0.5597], ["O", 0.3856, 0.7674, 0.9658], ["Mg", 0.6207, 0.4447, 0.4949], ["Hf", 0.9925, 0.8272, 0.7508], ["O", 0.15, 0.3812, 0.8889], ["Mg", 0.5248, 0.3234, 0.9125], ["Mg", 0.8041, 0.4617, 0.6037], ["O", 0.4773, 0.1136, 0.6776], ["O", 0.1717, 0.7988, 0.7338], ["Hf", 0.0525, 0.9975, 0.8261], ["O", 0.1619, 0.6002, 0.4517], ["Hf", 0.5491, 0.1428, 0.6172], ["O", 0.0096, 0.9301, 0.8878], ["O", 0.4482, 0.1038, 0.5602], ["O", 0.1007, 0.1376, 0.8613], ["N", 0.4822, 0.5239, 0.6261], ["Mg", 0.0565, 0.2233, 0.7104], ["N", 0.5288, 0.7319, 0.8804], ["Mg", 0.3666, 0.6383, 0.9189], ["O", 0.485, 0.4961, 0.9168], ["Mg", 0.28, 0.175, 0.7674], ["O", 0.6132, 0.742, 0.7806], ["N", 0.1477, 0.2953, 0.6534], ["N", 0.218, 0.5234, 0.9565], ["O", 0.9854, 0.9081, 0.4712], ["O", 0.204, 0.028, 0.7959], ["Hf", 0.0181, 0.2366, 0.6073], ["N", 0.118, 0.7594, 0.5373], ["N", 0.1976, 0.0783, 0.7133], ["N", 0.2814, 0.2547, 0.4868], ["O", 0.9381, 0.5511, 0.5716], ["Hf", 0.7371, 0.3475, 0.8274], ["N", 0.1062, 0.1172, 0.4538], ["O", 0.7795, 0.425, 0.7671], ["O", 0.0261, 0.6023, 0.8832], ["O", 0.7481, 0.3128, 0.487], ["O", 0.9031, 0.3535, 0.6372], ["Mg", 0.4561, 0.1785, 0.5035], ["N", 0.9324, 0.8685, 0.6923], ["Mg", 0.7646, 0.2484, 0.6597], ["O", 0.1625, 0.0358, 0.5394], ["O", 0.4752, 0.9791, 0.4895], ["N", 0.6944, 0.5018, 0.5501], ["Hf", 0.8112, 0.0135, 0.6983], ["O", 0.2927, 0.8179, 0.4619], ["O", 0.6039, 0.6728, 0.9716], ["Hf", 0.5474, 0.4056, 0.5817], ["Hf", 0.9379, 0.5089, 0.765], ["Hf", 0.5709, 0.6871, 0.644], ["Hf", 0.5356, 0.9308, 0.5543], ["Mg", 0.8226, 0.7169, 0.6775], ["Hf", 0.3003, 0.9386, 0.7497], ["Mg", 0.5204, 0.097, 0.8254], ["Mg", 0.8056, 0.9787, 0.6005], ["Mg", 0.2301, 0.8309, 0.9472], ["Mg", 0.3987, 0.086, 0.9211], ["N", 0.2434, 0.0109, 0.9441], ["O", 0.3571, 0.8447, 0.5571], ["N", 0.1663, 0.2848, 0.5686], ["Mg", 0.7479, 0.2171, 0.5448], ["O", 0.9502, 0.5886, 0.4837], ["N", 0.0472, 0.7451, 0.9534], ["O", 0.6751, 0.2939, 0.8857], ["N", 0.4341, 0.0634, 0.7681], ["O", 0.5054, 0.3339, 0.5265], ["O", 0.4499, 0.8512, 0.7195], ["Mg", 0.717, 0.4773, 0.7149], ["O", 0.3854, 0.7396, 0.6381], ["N", 0.3995, 0.2865, 0.621], ["Mg", 0.7719, 0.8039, 0.8078], ["N", 0.3237, 0.5649, 0.7138], ["O", 0.1347, 0.8253, 0.6253], ["Mg", 0.5646, 0.635, 0.8269], ["O", 0.1402, 0.5522, 0.7932], ["O", 0.4603, 1.0, 0.8727], ["O", 0.4475, 0.5487, 0.7922], ["O", 0.9172, 0.4567, 0.8276], ["Mg", 0.7922, 0.1643, 0.8953], ["Hf", 0.6234, 0.6067, 0.9122], ["Mg", 0.612, 0.9029, 0.876], ["N", 0.3745, 0.3062, 0.7253], ["Hf", 0.2432, 0.3398, 0.9389], ["O", 0.2491, 0.0496, 0.6282], ["O", 0.6251, 0.3308, 0.6954], ["N", 0.5804, 0.7546, 0.5746], ["Hf", 0.8632, 0.8682, 0.9163], ["O", 0.6728, 0.0457, 0.7389], ["O", 0.6328, 0.5907, 0.4479], ["O", 0.7483, 0.6277, 0.6256]]}, "structure_after_r2scan": {"lattice_angstrom": [[11.106, 0.0, 0.0], [0.0, 11.106, 0.0], [0.0, 0.0, 32.111]], "sites_fractional": [["Si", 0.0247, 0.0012, 0.4326], ["Ge", 0.2343, 0.2145, 0.4314], ["Si", 0.0462, 0.5055, 0.4492], ["Ge", 0.2322, 0.7216, 0.4219], ["Si", 0.5243, 0.0097, 0.4401], ["Ge", 0.7247, 0.2366, 0.4347], ["Si", 0.5168, 0.5196, 0.4236], ["Ge", 0.7384, 0.7132, 0.4367], ["Si", 0.1232, 0.3709, 0.3936], ["Ge", 0.383, 0.1049, 0.3915], ["Si", 0.1135, 0.8667, 0.3845], ["Ge", 0.3822, 0.6246, 0.3817], ["Si", 0.6188, 0.369, 0.3863], ["Ge", 0.8765, 0.1164, 0.3942], ["Si", 0.6255, 0.8677, 0.3964], ["Ge", 0.8955, 0.6062, 0.3942], ["Si", 0.0006, 0.2496, 0.3487], ["Ge", 0.2467, 0.9941, 0.3454], ["Si", 0.992, 0.7418, 0.3448], ["Ge", 0.2424, 0.4914, 0.3456], ["Si", 0.4964, 0.2416, 0.346], ["Ge", 0.7449, 0.9966, 0.3487], ["Si", 0.5073, 0.757, 0.3453], ["Ge", 0.7505, 0.5006, 0.3468], ["Si", 0.1223, 0.125, 0.3026], ["Ge", 0.3778, 0.375, 0.3026], ["Si", 0.1223, 0.625, 0.3026], ["Ge", 0.3778, 0.875, 0.3026], ["Si", 0.6223, 0.125, 0.3026], ["Ge", 0.8778, 0.375, 0.3026], ["Si", 0.6223, 0.625, 0.3026], ["Ge", 0.8778, 0.875, 0.3026], ["Si", 0.0027, 0.0, 0.2594], ["Ge", 0.2472, 0.25, 0.2594], ["Si", 0.0027, 0.5, 0.2594], ["Ge", 0.2472, 0.75, 0.2594], ["Si", 0.5027, 0.0, 0.2594], ["Ge", 0.7472, 0.25, 0.2594], ["Si", 0.5027, 0.5, 0.2594], ["Ge", 0.7472, 0.75, 0.2594], ["Si", 0.1223, 0.375, 0.2162], ["Ge", 0.3778, 0.125, 0.2162], ["Si", 0.1223, 0.875, 0.2162], ["Ge", 0.3778, 0.625, 0.2162], ["Si", 0.6223, 0.375, 0.2162], ["Ge", 0.8778, 0.125, 0.2162], ["Si", 0.6223, 0.875, 0.2162], ["Ge", 0.8778, 0.625, 0.2162], ["Si", 0.0027, 0.25, 0.1729], ["Ge", 0.2472, 0.0, 0.1729], ["Si", 0.0027, 0.75, 0.1729], ["Ge", 0.2472, 0.5, 0.1729], ["Si", 0.5027, 0.25, 0.1729], ["Ge", 0.7472, 0.0, 0.1729], ["Si", 0.5027, 0.75, 0.1729], ["Ge", 0.7472, 0.5, 0.1729], ["Si", 0.1223, 0.125, 0.1297], ["Ge", 0.3778, 0.375, 0.1297], ["Si", 0.1223, 0.625, 0.1297], ["Ge", 0.3778, 0.875, 0.1297], ["Si", 0.6223, 0.125, 0.1297], ["Ge", 0.8778, 0.375, 0.1297], ["Si", 0.6223, 0.625, 0.1297], ["Ge", 0.8778, 0.875, 0.1297], ["Si", 0.9984, 0.0091, 0.0857], ["Ge", 0.2438, 0.2535, 0.0893], ["Si", 0.003, 0.5032, 0.0873], ["Ge", 0.2432, 0.7568, 0.085], ["Si", 0.4984, 0.9993, 0.0858], ["Ge", 0.7482, 0.2534, 0.0832], ["Si", 0.511, 0.4951, 0.0861], ["Ge", 0.7438, 0.7488, 0.0831], ["Si", 0.1024, 0.3584, 0.0475], ["Ge", 0.3711, 0.1293, 0.0457], ["Si", 0.1189, 0.8969, 0.0407], ["Ge", 0.3827, 0.6228, 0.0478], ["Si", 0.6304, 0.3782, 0.0357], ["Ge", 0.8968, 0.1528, 0.0384], ["Si", 0.6033, 0.8703, 0.0397], ["Ge", 0.889, 0.6307, 0.0402], ["Si", 0.9767, 0.2449, 0.9741], ["Ge", 0.2146, 0.0612, 0.995], ["Si", 0.9825, 0.7885, 0.9982], ["Ge", 0.2533, 0.4789, 0.0127], ["Si", 0.4776, 0.2615, 0.0023], ["Ge", 0.7701, 0.9815, 0.0097], ["Si", 0.4922, 0.7285, 0.9969], ["Ge", 0.8057, 0.4837, 0.9881], ["O", 0.6898, 0.0285, 0.5557], ["N", 0.7103, 0.054, 0.6473], ["Hf", 0.1087, 0.2243, 0.5076], ["O", 0.3662, 0.3572, 0.9887], ["O", 0.8053, 0.566, 0.9349], ["Hf", 0.0333, 0.5542, 0.9425], ["Mg", 0.3862, 0.8253, 0.8581], ["Hf", 0.4745, 0.6626, 0.743], ["Mg", 0.4509, 0.3697, 0.7976], ["O", 0.9217, 0.1622, 0.9359], ["Mg", 0.2497, 0.6654, 0.6686], ["Mg", 0.0922, 0.7544, 0.8757], ["Hf", 0.5381, 0.1846, 0.7355], ["Hf", 0.2395, 0.8776, 0.5131], ["Hf", 0.7415, 0.674, 0.5594], ["O", 0.0458, 0.386, 0.4832], ["O", 0.3561, 0.2426, 0.8977], ["Mg", 0.0847, 0.469, 0.8442], ["O", 0.2592, 0.743, 0.8906], ["Mg", 0.5575, 0.9396, 0.6747], ["Hf", 0.2356, 0.4328, 0.7496], ["O", 0.9811, 0.0496, 0.6129], ["Mg", 0.3477, 0.4135, 0.5064], ["O", 0.7476, 0.9798, 0.9055], ["Mg", 0.0578, 0.9308, 0.5767], ["N", 0.5898, 0.2531, 0.7952], ["Mg", 0.283, 0.1302, 0.5745], ["Hf", 0.4684, 0.4363, 0.6814], ["N", 0.6708, 0.2735, 0.5993], ["O", 0.8154, 0.752, 0.867], ["Hf", 0.055, 0.6775, 0.588], ["O", 0.6568, 0.9573, 0.8184], ["O", 0.2784, 0.3141, 0.8021], ["Mg", 0.0823, 0.0772, 0.9178], ["Mg", 0.213, 0.7048, 0.7908], ["O", 0.511, 0.193, 0.9589], ["Mg", 0.902, 0.4351, 0.5198], ["Mg", 0.4051, 0.6582, 0.5769], ["Mg", 0.0255, 0.4441, 0.6701], ["O", 0.9021, 0.6822, 0.7714], ["N", 0.0676, 0.3877, 0.732], ["Mg", 0.3266, 0.8849, 0.616], ["O", 0.6012, 0.1345, 0.4537], ["Mg", 0.7732, 0.0687, 0.7925], ["O", 0.8947, 0.1556, 0.6982], ["N", 0.5802, 0.5773, 0.7011], ["Mg", 0.0944, 0.9574, 0.6632], ["Mg", 0.8535, 0.5754, 0.8653], ["Hf", 0.2972, 0.175, 0.6702], ["N", 0.8624, 0.874, 0.9815], ["Mg", 0.2255, 0.2421, 0.8541], ["O", 0.4557, 0.4766, 0.466], ["Hf", 0.9532, 0.7602, 0.5029], ["N", 0.1304, 0.2085, 0.9693], ["Mg", 0.5634, 0.9076, 0.7678], ["O", 0.361, 0.7975, 0.7947], ["O", 0.8319, 0.1861, 0.8323], ["N", 0.9123, 0.9525, 0.7819], ["O", 0.9315, 0.2473, 0.5473], ["O", 0.8837, 0.5427, 0.6993], ["O", 0.094, 0.8088, 0.8176], ["O", 0.5023, 0.9479, 0.6144], ["O", 0.6871, 0.5163, 0.8539], ["Hf", 0.2547, 0.3935, 0.6059], ["O", 0.6754, 0.8075, 0.6748], ["N", 0.9017, 0.7992, 0.5675], ["N", 0.9428, 0.3971, 0.9702], ["O", 0.1433, 0.5557, 0.6317], ["O", 0.7654, 0.7421, 0.4937], ["O", 0.3276, 0.503, 0.5592], ["O", 0.3815, 0.7548, 0.9653], ["Mg", 0.6245, 0.4388, 0.493], ["Hf", 0.9974, 0.8194, 0.7489], ["O", 0.1514, 0.3722, 0.8875], ["Mg", 0.5228, 0.3129, 0.9115], ["Mg", 0.8113, 0.4582, 0.6024], ["O", 0.477, 0.1038, 0.6766], ["O", 0.1765, 0.7869, 0.7335], ["Hf", 0.0514, 0.9871, 0.8255], ["O", 0.1633, 0.5982, 0.4507], ["Hf", 0.5483, 0.1362, 0.6162], ["O", 0.0117, 0.921, 0.8881], ["O", 0.4507, 0.0981, 0.5589], ["O", 0.1021, 0.1267, 0.8606], ["N", 0.4928, 0.5171, 0.6245], ["Mg", 0.0557, 0.2124, 0.7088], ["N", 0.538, 0.7253, 0.8797], ["Mg", 0.353, 0.6189, 0.9222], ["O", 0.4785, 0.4856, 0.9155], ["Mg", 0.2797, 0.1662, 0.7661], ["O", 0.6201, 0.7368, 0.7792], ["N", 0.1473, 0.2878, 0.6519], ["N", 0.2111, 0.5134, 0.9568], ["O", 0.9823, 0.9074, 0.4703], ["O", 0.1986, 0.0196, 0.7933], ["Hf", 0.0201, 0.228, 0.6055], ["N", 0.1205, 0.7554, 0.5345], ["N", 0.1977, 0.0678, 0.7115], ["N", 0.283, 0.252, 0.4862], ["O", 0.9458, 0.5415, 0.5705], ["Hf", 0.7381, 0.3379, 0.8262], ["N", 0.112, 0.11, 0.4531], ["O", 0.781, 0.4139, 0.7654], ["O", 0.0259, 0.5918, 0.8827], ["O", 0.7513, 0.3061, 0.4851], ["O", 0.9044, 0.3431, 0.6351], ["Mg", 0.4549, 0.1741, 0.5023], ["N", 0.9357, 0.8593, 0.6908], ["Mg", 0.7669, 0.2367, 0.6574], ["O", 0.1641, 0.0303, 0.5386], ["O", 0.4761, 0.977, 0.4876], ["N", 0.7023, 0.4938, 0.5481], ["Hf", 0.8094, 0.001, 0.6962], ["O", 0.2951, 0.8164, 0.4603], ["O", 0.597, 0.6574, 0.9722], ["Hf", 0.555, 0.4, 0.5792], ["Hf", 0.9388, 0.4978, 0.7631], ["Hf", 0.5762, 0.6808, 0.6421], ["Hf", 0.5382, 0.9239, 0.5525], ["Mg", 0.8252, 0.7063, 0.6771], ["Hf", 0.3026, 0.9301, 0.7488], ["Mg", 0.5214, 0.0888, 0.8249], ["Mg", 0.8061, 0.9676, 0.5987], ["Mg", 0.2283, 0.8223, 0.9466], ["Mg", 0.3986, 0.0765, 0.921], ["N", 0.2439, 0.0011, 0.9436], ["O", 0.36, 0.838, 0.5552], ["N", 0.1684, 0.2779, 0.5673], ["Mg", 0.7522, 0.2049, 0.5428], ["O", 0.9515, 0.5837, 0.4821], ["N", 0.0446, 0.7383, 0.9524], ["O", 0.6717, 0.2807, 0.8839], ["N", 0.4337, 0.0558, 0.7678], ["O", 0.5067, 0.3297, 0.5246], ["O", 0.4517, 0.8426, 0.7186], ["Mg", 0.7203, 0.4655, 0.7128], ["O", 0.3886, 0.7319, 0.6364], ["N", 0.4007, 0.2818, 0.6209], ["Mg", 0.7802, 0.8041, 0.8057], ["N", 0.3304, 0.5534, 0.712], ["O", 0.1373, 0.8192, 0.6226], ["Mg", 0.5734, 0.6299, 0.8257], ["O", 0.148, 0.5431, 0.7926], ["O", 0.4612, 0.9909, 0.8727], ["O", 0.4564, 0.5414, 0.7911], ["O", 0.9185, 0.4493, 0.8259], ["Mg", 0.7926, 0.1541, 0.894], ["Hf", 0.6186, 0.5958, 0.9122], ["Mg", 0.6154, 0.8975, 0.8751], ["N", 0.375, 0.2959, 0.7239], ["Hf", 0.2409, 0.3303, 0.938], ["O", 0.2526, 0.0425, 0.6266], ["O", 0.6262, 0.3198, 0.6938], ["N", 0.5842, 0.7473, 0.5731], ["Hf", 0.8661, 0.8563, 0.9156], ["O", 0.6716, 0.036, 0.7371], ["O", 0.6375, 0.5858, 0.4455], ["O", 0.7529, 0.6231, 0.6238]]}, "definitions": "The barrier for holes is the channel's valence edge less the insulator's, and that for electrons is the insulator's conduction edge less the channel's. By our own rule, the glass's valence edge passes over one filled level for every 20 anions, which in oxides usually puts it 0.2 to 0.7 eV under the highest, and with nitrogen can put it further. Its conduction edge passes over up to as many empty levels that are spread over fewer than ten atoms.", "run_times": ["r²SCAN and HSE06 on the channel's crystal in our DFT code (8 atoms): 40 s on 16 vCPUs (AMD EPYC).", "melt, quench and vibrations of the glass with PET-MAD, 6 runs (122 atoms): 2,078 to 2,417 s each on 4 vCPUs (AMD EPYC).", "r²SCAN relaxation of the glass in our DFT code, 6 runs (122 atoms): 138 to 551 s each on 16 vCPUs (AMD EPYC).", "levels of the glass in our DFT code, once with HSE06 and twice with dielectric-dependent PBE0, 6 runs (122 atoms): 634 to 1,197 s each on 16 vCPUs (AMD EPYC).", "melt and quench of the insulator on the channel with PET-MAD, 10 runs (246 atoms): 871 to 1,387 s each on 16 vCPUs (AMD EPYC, Intel Xeon).", "r²SCAN relaxation of the stack in our DFT code, 10 runs (246 atoms): 248 to 1,042 s each on 16 vCPUs (AMD EPYC, Intel Xeon)."]}